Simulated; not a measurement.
{"formula": "Cu2MgSiSe3S", "space_group": "Cm", "property": "point defect", "of": {"defect": "Mg vacancy"}, "method": {"name": "DD-RSH-CAM supercell at one k-point, with the atoms held where r²SCAN left them after a search in PBEsol, and corrected for its size", "program": "VASP 6.6.1, with our DFT code for the band gap and the permittivities, and pydefect 0.10.1 for the correction", "known_error": "This sort of defect wasn't checked systematically, but donors' levels deeper than 0.1 eV were 0.4 eV from measured ones on average, and anion vacancies' 0.2 eV."}, "notes": ["Charges from +2 to −2 were calculated, in a supercell of 48 atoms whose images lie 10.3 Å apart. There, at one mean-value k-point, away from Γ, VASP relaxed 25 defect structures with PBEsol, and then, with r²SCAN, the best at each charge that the defect held. A relaxation stops, often at its first step in the second functional, once it is predicted to gain under 4 meV more in the first or 8 meV in the second, and that gain is counted. One that runs out of steps may have up to 50 meV left. The size correction (after Kumagai and Oba) uses a static permittivity of 8.8 to 9.1 by axis.", "The remaining notes are on the crystal's structure and ground state.", "r²SCAN puts Cu's and Ag's filled d levels too high, so such a compound's gap is typically 0.6 to 1.1 eV too narrow, and can close."], "caution": "Some of these results are doubtful; see the notes after them.", "values": {"stable_charges": null, "transition_levels": null}, "structure": {"cell": {"a": 7.922, "b": 7.937, "c": 6.629, "beta": 126.18}, "sites": [["Cu", "4b", 0, 0.2359, 0], ["Mg", "2a", 0.4812, 0, 0.4739], ["Si", "2a", 0.9988, 0, 0.4828], ["Se", "2a", 0.6395, 0, 0.2252], ["Se", "4b", 0.1235, 0.2298, 0.7423], ["S", "2a", 0.0955, 0, 0.2384]], "relaxed_in": "r²SCAN", "starting_structure": "a calculated one from the Open Quantum Materials Database"}, "ground_state": {"method": "r²SCAN", "program": "our DFT code", "energy_above_hull_meV_per_atom": 20, "magnetic_order": "none"}, "notes_on_the_results": {"notes": ["VASP then ran DD-RSH-CAM on three of the defect's structures and on the perfect cell, with the atoms held. Those are the states that were stable in r²SCAN or might become so, and the hybrid hasn't tested any other charge. The valence-band top is the perfect cell's highest level, moved by r²SCAN's step from its k-point to the true top, and the gap of 2.9 eV is DD-RSH-CAM's by our DFT code. DD-RSH-CAM's share of exact exchange falls from 100% at short range to 14% at long range, which is the inverse of the crystal's electronic permittivity, and is half way between at 0.4 Å. In our tests DD-RSH-CAM gives Cu₂O its measured gap, but makes those of CuCl, CuBr and CuI 0.5 to 0.8 eV too wide.", "Its levels in DD-RSH-CAM aren't settled, since at a charge of 0 and −1 a carrier has a wide orbital, which in so small a cell gains up to 0.3 eV too much by exchange with itself.", "Counting from the valence-band top, the study from r²SCAN's energies, in HSE06's gap of 2.2 eV, has (0/−1) at 0.00 eV; (−1/−2) at 0.42 eV. That puts (0/−1) 2.22 eV and (−1/−2) 1.80 eV below HSE06's conduction-band bottom.", "These further numbers aren't settled. By DD-RSH-CAM's own states, at 0, −1 and −2, (0/−1) lies 0.34 eV above the valence-band top, and (−1/−2) lies 0.87 eV above the valence-band top. The energy of so spread a hole depends on the cell. At its one k-point, the perfect crystal's highest filled level lies 0.16 eV below the valence-band top, and the hole gains up to 0.26 eV by exchange with itself."]}, "run_times": {"this_property": ["Our DFT code, r²SCAN DFPT permittivity and Born charges with their ground state (8 atoms, 128 k-points, further k-points of its own for the field's response): 37 s on 16 vCPUs (AMD EPYC).", "Our DFT code, RPA@r²SCAN dielectric matrix at one q-point with its ground state (8 atoms, 4 k-points, 702 empty bands, 150 eV screening cutoff): 24 s on 16 vCPUs (AMD EPYC).", "Our DFT code, DD-RSH-CAM single point (8 atoms, 100 k-points): 80 s on 16 vCPUs (AMD EPYC).", "Our DFT code, DD-RSH-CAM's screened stand-in single point with band energies (8 atoms, 100 k-points, bands at 3 k-points): 2.2 min on 16 vCPUs (AMD EPYC).", "Our DFT code, r²SCAN single point (8 atoms, 60 k-points): 13 s on 4 vCPUs (AMD EPYC).", "Our DFT code, HSE06 single point with band energies (8 atoms, 100 k-points, bands at 3 k-points): 94 s on 16 vCPUs (AMD EPYC).", "Our DFT code, r²SCAN single point with band energies (8 atoms, 5×5×5 k-mesh, bands at 4 k-points): 16 s on 4 vCPUs (AMD EPYC).", "Our DFT code, r²SCAN DFPT Γ-point phonons, permittivity and Born charges with their ground state (8 atoms, 128 k-points, further k-points of its own for the field's response): 67 s on 16 vCPUs (AMD EPYC).", "pydefect, finite-size charge corrections, 19 runs: 2 to 3 s each on 4 vCPUs, summing to 42 s.", "Its runs, timed or not, include those on the perfect crystal, and the semilocal search for the defect's structures."]}}